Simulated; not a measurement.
{"formula": "MnZr2Se4", "space_group": "C2/m", "property": "altermagnetism and spin splitting", "method": {"name": "r²SCAN", "program": "dft", "known_error": "Its classing of a given order agreed with a second analysis for all 137 antiferromagnets in our tests, so it is as sure as the calculated order and structure."}, "notes": ["The remaining notes are on the crystal's structure and ground state.", "Without a U, r²SCAN can turn an insulating sulfide or selenide with moments into a metal, as r²SCAN did GaV₄S₈ in our tests, though most such metals had no gap in HSE06 either.", "r²SCAN can give a metal moments that are too large, or that the real one lacks, and can choose the wrong order."], "structure": {"cell": {"a": 14.277, "b": 3.759, "c": 6.527, "beta": 117}, "sites": [["Mn", "2a", 0, 0, 0], ["Zr", "4i", 0.2517, 0, 0.2373], ["Se", "4i", 0.1175, 0, 0.7833], ["Se", "4i", 0.3765, 0, 0.7083]], "relaxed_in": "r²SCAN", "starting_structure": "a calculated one from the Alexandria database"}, "values": {"is_altermagnet": false, "largest_spin_moment_within_a_sphere_μB": 4.16}, "ground_state": {"method": "r²SCAN", "program": "dft", "energy_above_hull_meV_per_atom": 11, "magnetic_order": "antiferromagnetic"}, "notes_on_the_results": {"notes": ["In the calculated order, spins are parallel out to 3.76 Å, and opposed in all of the Mn–Mn pairs at 6.53 Å and in none at 7.38 Å. The real crystal's pattern can be another.", "It isn't an altermagnet, since a translation takes one spin's atoms to the other's, which makes the two spins' bands the same at every k-point. None of the orders that were searched is one."]}}